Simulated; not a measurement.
{"formula": "Na5P3O10·6H2O", "space_group": "P-1", "property": "effective masses", "method": {"name": "r²SCAN+rVV10 without spin–orbit coupling or phonons, as the bare bands' conductivity masses, averaged over each edge's carriers at 300 K", "program": "The DFT code and BoltzTraP2 26.3.1", "known_error": "We have no test on bands as narrow as its holes', whose masses depend strongly on the functional, and whose real carriers often hop as small polarons, while in our tests the electrons' masses of 12 semiconductors were 8% off HSE06's."}, "notes": ["A carrier's mass is the harmonic mean over directions.", "The distance to the next band is the least at one k-point, among the states within 0.1 eV of the edge.", "A density-of-states mass gives the effective density of states at 300 K, and can lie under the conductivity mass where a band isn't parabolic.", "Values are capped at 50 mₑ. A heavier mass is only rough, and the interpolation's noise can make it far too light.", "The remaining notes are on the crystal's structure and ground state.", "The gap in r²SCAN+rVV10 is typically 20 to 30% too narrow, by our tests."], "caution": "Some of these results are doubtful; see the notes after them.", "structure": {"cell": {"a": 7.454, "b": 9.651, "c": 10.207, "alpha": 90.9, "beta": 94.19, "gamma": 92.61}, "sites": [["Na", "2i", 0.0519, 0.0885, 0.3636], ["Na", "2i", 0.0892, 0.4345, 0.3794], ["Na", "2i", 0.2301, 0.7403, 0.8424], ["Na", "2i", 0.4152, 0.4405, 0.6404], ["Na", "2i", 0.4261, 0.0484, 0.6479], ["H", "2i", 0.0624, 0.4896, 0.8836], ["H", "2i", 0.0904, 0.9889, 0.9036], ["H", "2i", 0.0856, 0.1023, 0.0867], ["H", "2i", 0.0952, 0.4176, 0.0895], ["H", "2i", 0.1694, 0.7454, 0.1231], ["H", "2i", 0.3389, 0.2695, 0.2491], ["H", "2i", 0.3764, 0.7353, 0.1251], ["H", "2i", 0.3916, 0.9941, 0.8993], ["H", "2i", 0.3874, 0.2217, 0.3899], ["H", "2i", 0.3847, 0.5073, 0.8914], ["H", "2i", 0.4397, 0.0923, 0.0996], ["H", "2i", 0.4313, 0.4147, 0.0975], ["P", "2i", 0.047, 0.232, 0.6466], ["P", "2i", 0.2601, 0.2463, 0.891], ["P", "2i", 0.2832, 0.7371, 0.5058], ["O", "2i", 0.0161, 0.9142, 0.859], ["O", "2i", 0.0087, 0.4369, 0.1543], ["O", "2i", 0.0653, 0.2277, 0.8045], ["O", "2i", 0.1054, 0.3733, 0.6033], ["O", "2i", 0.1321, 0.1083, 0.5907], ["O", "2i", 0.1581, 0.7443, 0.6158], ["O", "2i", 0.1663, 0.7939, 0.3728], ["O", "2i", 0.2495, 0.382, 0.9681], ["O", "2i", 0.26, 0.12, 0.9793], ["O", "2i", 0.2655, 0.7274, 0.0678], ["O", "2i", 0.2851, 0.2522, 0.3306], ["O", "2i", 0.3324, 0.592, 0.4693], ["O", "2i", 0.4021, 0.2487, 0.7931], ["O", "2i", 0.443, 0.8414, 0.52], ["O", "2i", 0.4521, 0.9285, 0.8453], ["O", "2i", 0.4601, 0.572, 0.8429]], "relaxed_in": "r²SCAN+rVV10", "starting_structure": "a calculated one from the Materials Project"}, "values": {"electron_mass_mₑ": 0.54, "electron_masses_by_direction_mₑ": {"at 23° from [101]": 0.53, "at 12° from the normal to the ac plane": 0.54, "at 13° from [10−1]": 0.56}, "electron_mass_within_layers_mₑ": 0.54, "electron_density_of_states_mass_mₑ": 0.54, "effective_density_of_conduction_states_at_300_K_per_cm3": 9.9e+18, "conduction_bottom_at": "Γ", "distance_to_the_next_conduction_band_eV": 1.41, "hole_mass_mₑ": "over 50", "hole_masses_by_direction_mₑ": {"at 5° from b": "over 50", "at 8° from a": "over 50", "at 2° from the normal to the ab plane": "over 50"}, "hole_mass_within_layers_mₑ": "over 50", "hole_density_of_states_mass_mₑ": 25, "effective_density_of_valence_states_at_300_K_per_cm3": 3e+21, "valence_top_at": "Γ", "distance_to_the_next_valence_band_eV": 0.0}, "ground_state": {"method": "r²SCAN+rVV10", "program": "dft", "energy_above_hull_meV_per_atom": 13, "magnetic_order": "none"}, "notes_on_the_results": {"notes": ["Holes, whose edge lies at Γ: 100 mₑ at 5° from b, 270 at 8° from a and 4100 at 2° from the normal to the ab plane, with a harmonic mean of 220. Within the layers the mass runs from 100 mₑ at 5° from b to 270 at 7° from the normal to the bc plane, with a harmonic mean of 150. Their density-of-states mass, with all bands and valleys, is 24.5 mₑ. At the edge's own wavevector, the next band lies 0.02 eV lower. Among the states within 0.1 eV of the edge, that vertical distance falls to zero.", "A check of the slopes at some points suggests that the interpolation makes the holes about 13% too heavy."]}, "run_times": {"this_property": ["r²SCAN+rVV10 single point with band energies, 6 runs (72 atoms, 12 k-points): from 11 s (bands at 1 k-point) to 2.9 min (bands at 320 k-points) on 16 vCPUs (AMD EPYC), summing to 7.8 min.", "BoltzTraP2, band interpolation and Boltzmann transport (72 atoms, 5 bands, 422 irreducible k-points): 4 s on 4 vCPUs (AMD EPYC).", "Together these used 2.1 vCPU-hours."]}}